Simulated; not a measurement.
{"material": "amorphous Sc₀.₆Zr₀.₄O₁.₇ on monolayer MoS₂", "family": "amorphous insulators on monolayer channels", "design": {"channel": "MoS2", "host": "Sc", "guest": "Zr", "share": 0.4, "nitrogen": 0}, "what": "one cell of amorphous Sc₀.₆Zr₀.₄O₁.₇", "formula": "Sc24Zr16O68", "method": "Quenched from the melt with the learned potential PET-MAD, which also gave the vibrations, and relaxed with its cell in r²SCAN (our DFT code). The gap with vibrations is from one snapshot, so its difference from the gap at rest is noisy. A gap is at Γ. It passes over one filled level for every 20 anions, and up to as many empty ones that are spread over fewer than ten atoms. The optical permittivity is from r²SCAN in VASP.", "check_against_measurements": {"summary": "This method failed its check, against 20 barriers for holes by photoemission on MoS₂ and WS₂ of one or more layers. A change of insulator was 1.31 eV off (root mean square), where 0.5 was allowed and predicting no change gives 1.28. The values were 1.0 eV off, and the worst, one each of TiO₂ and ZnO, 2.5 eV. Three changes of channel on silica were 0.95 eV off, against 0.57. Six conduction edges by internal photoemission were from 0.4 eV too low to 1.4 eV too high. These figures are from before hydrogen was tethered to the anions in the melt. The channel's gap, which the barrier for electrons subtracts, is unchecked, as are the density, the permittivity and the bonds.", "properties": {}}, "caveats": ["By our own rule, a cell is partly crystallised if its cations' strongest Bragg peak is over half a perfect crystal's. Glassy ones have 0.15 to 0.4 of it, and some lie between.", "The hybrid's gaps of these glasses can miss those of real films by about 2 eV either way. Silica's is 9.9 eV against a measured 8.9 (Afanas'ev and Stesmans, 2000)."], "quench_ps": 13.8, "partly_crystallised": false, "density_g_cm3": 4.552, "optical_permittivity_zz": 4.492, "gap_ev": {"r2scan": 4.179, "hse06": 5.314, "dielectric_dependent_pbe0": 5.815, "dielectric_dependent_pbe0_with_vibrations": 5.659}, "cations": {"Sc": {"anions_around": 6.292, "median_bond_angstrom": 2.126}, "Zr": {"anions_around": 6.562, "median_bond_angstrom": 2.146}}, "largest_force_left_ev_angstrom": 0.041, "structure_from_learned_potential": {"lattice_angstrom": [[10.968, 0.0, 0.0], [0.0, 10.968, 0.0], [0.0, 0.0, 10.968]], "sites_fractional": [["Zr", 0.8772, 0.3584, 0.4153], ["O", 0.4311, 0.3881, 0.0223], ["O", 0.1271, 0.9668, 0.6408], ["Zr", 0.8828, 0.5633, 0.6818], ["Sc", 0.759, 0.5574, 0.9446], ["Zr", 0.0559, 0.8362, 0.2196], ["O", 0.6237, 0.1197, 0.2579], ["Sc", 0.0276, 0.6789, 0.9716], ["Sc", 0.7508, 0.8128, 0.771], ["O", 0.1789, 0.0461, 0.4198], ["Sc", 0.0154, 0.1077, 0.3558], ["O", 0.7043, 0.5392, 0.6048], ["O", 0.662, 0.984, 0.7057], ["Sc", 0.8524, 0.5709, 0.2214], ["Sc", 0.3198, 0.9478, 0.3304], ["Sc", 0.2857, 0.818, 0.94], ["Zr", 0.2035, 0.6177, 0.7141], ["O", 0.8928, 0.0236, 0.4872], ["Sc", 0.9912, 0.8668, 0.5716], ["O", 0.6724, 0.3964, 0.0232], ["O", 0.1856, 0.9662, 0.1878], ["O", 0.5045, 0.1509, 0.9878], ["O", 0.2409, 0.2914, 0.5728], ["Zr", 0.1819, 0.3507, 0.3716], ["O", 0.3878, 0.8483, 0.4857], ["O", 0.3919, 0.0896, 0.2138], ["Sc", 0.5473, 0.3137, 0.9031], ["O", 0.0551, 0.4981, 0.7061], ["O", 0.3664, 0.5824, 0.6136], ["O", 0.7992, 0.2845, 0.5669], ["O", 0.3647, 0.6647, 0.8482], ["O", 0.8431, 0.7392, 0.6097], ["O", 0.5853, 0.7711, 0.638], ["O", 0.529, 0.6458, 0.3723], ["Zr", 0.8016, 0.0998, 0.6327], ["O", 0.4631, 0.8607, 0.2165], ["O", 0.9295, 0.5248, 0.495], ["O", 0.9453, 0.8127, 0.0671], ["O", 0.1199, 0.7077, 0.5795], ["Sc", 0.1123, 0.3226, 0.7472], ["O", 0.6444, 0.869, 0.421], ["O", 0.5315, 0.4496, 0.7745], ["O", 0.8964, 0.9502, 0.7226], ["Zr", 0.1198, 0.0919, 0.0774], ["Sc", 0.8377, 0.9639, 0.0596], ["O", 0.2271, 0.4121, 0.1874], ["O", 0.3985, 0.5998, 0.1153], ["Zr", 0.0495, 0.3938, 0.0981], ["O", 0.2578, 0.1947, 0.0158], ["Sc", 0.0518, 0.0313, 0.795], ["O", 0.0423, 0.3225, 0.9199], ["O", 0.8118, 0.4304, 0.8063], ["Sc", 0.6662, 0.3702, 0.6581], ["O", 0.9981, 0.4302, 0.2796], ["O", 0.2423, 0.7565, 0.3162], ["Zr", 0.5279, 0.9487, 0.5652], ["O", 0.3422, 0.281, 0.3468], ["O", 0.0346, 0.265, 0.4538], ["O", 0.2604, 0.4396, 0.7901], ["O", 0.6528, 0.0927, 0.5015], ["O", 0.8864, 0.6699, 0.8395], ["O", 0.7256, 0.9094, 0.9258], ["Sc", 0.3619, 0.2679, 0.1591], ["O", 0.9472, 0.999, 0.2169], ["O", 0.5273, 0.33, 0.5432], ["O", 0.1932, 0.98, 0.9225], ["O", 0.0382, 0.6466, 0.232], ["O", 0.4283, 0.2369, 0.7794], ["Sc", 0.6303, 0.05, 0.8753], ["Sc", 0.0578, 0.637, 0.422], ["Sc", 0.3249, 0.5119, 0.949], ["Zr", 0.7233, 0.2628, 0.1772], ["O", 0.6505, 0.6708, 0.854], ["O", 0.8884, 0.2956, 0.0868], ["Sc", 0.746, 0.0146, 0.3539], ["Zr", 0.3462, 0.0973, 0.8731], ["O", 0.1553, 0.5371, 0.0162], ["Sc", 0.6944, 0.6946, 0.5002], ["O", 0.3896, 0.0067, 0.6995], ["Sc", 0.5173, 0.6338, 0.7413], ["O", 0.44, 0.9407, 0.9535], ["O", 0.1856, 0.7562, 0.0777], ["O", 0.1423, 0.7391, 0.8365], ["Sc", 0.3876, 0.3742, 0.6576], ["Zr", 0.8639, 0.2508, 0.9062], ["O", 0.7783, 0.6931, 0.3335], ["Sc", 0.5486, 0.4865, 0.1421], ["O", 0.4141, 0.074, 0.4687], ["O", 0.9674, 0.0776, 0.9648], ["O", 0.698, 0.9159, 0.181], ["O", 0.7372, 0.1322, 0.0229], ["O", 0.9172, 0.5369, 0.049], ["O", 0.2195, 0.5358, 0.3919], ["O", 0.9476, 0.1888, 0.7424], ["Zr", 0.525, 0.0076, 0.1283], ["O", 0.6799, 0.6237, 0.1243], ["O", 0.6985, 0.2124, 0.7954], ["O", 0.1035, 0.218, 0.2143], ["Sc", 0.3639, 0.6764, 0.4499], ["Zr", 0.6193, 0.7555, 0.2495], ["Sc", 0.5112, 0.216, 0.3985], ["O", 0.004, 0.8165, 0.3959], ["O", 0.7557, 0.4236, 0.282], ["O", 0.1945, 0.1561, 0.7625], ["Zr", 0.2338, 0.6107, 0.1943], ["O", 0.5391, 0.3277, 0.2287], ["O", 0.8365, 0.1968, 0.3168], ["Zr", 0.2567, 0.0906, 0.585]]}, "structure_after_r2scan": {"lattice_angstrom": [[10.89, 0.091, -0.047], [0.091, 11.094, 0.076], [-0.047, 0.076, 10.953]], "sites_fractional": [["Zr", 0.8767, 0.3571, 0.4128], ["O", 0.4309, 0.3854, 0.0251], ["O", 0.1319, 0.9684, 0.6421], ["Zr", 0.8823, 0.5642, 0.6828], ["Sc", 0.7577, 0.5548, 0.9455], ["Zr", 0.0502, 0.8348, 0.2229], ["O", 0.6262, 0.1141, 0.2509], ["Sc", 0.0261, 0.6805, 0.9728], ["Sc", 0.7514, 0.8127, 0.7694], ["O", 0.1806, 0.0497, 0.4222], ["Sc", 0.0177, 0.1075, 0.3498], ["O", 0.7002, 0.544, 0.6097], ["O", 0.6661, 0.9868, 0.7018], ["Sc", 0.8507, 0.5693, 0.2228], ["Sc", 0.3177, 0.9501, 0.3311], ["Sc", 0.2854, 0.8161, 0.9424], ["Zr", 0.205, 0.6188, 0.7177], ["O", 0.8981, 0.0238, 0.4869], ["Sc", 0.9962, 0.8676, 0.5734], ["O", 0.6709, 0.3956, 0.0214], ["O", 0.1717, 0.97, 0.1968], ["O", 0.5077, 0.1445, 0.9815], ["O", 0.2396, 0.2964, 0.5746], ["Zr", 0.1821, 0.3523, 0.3748], ["O", 0.3867, 0.8523, 0.487], ["O", 0.3869, 0.0884, 0.2119], ["Sc", 0.5441, 0.3116, 0.9022], ["O", 0.0566, 0.5002, 0.703], ["O", 0.3667, 0.584, 0.6153], ["O", 0.7979, 0.2848, 0.564], ["O", 0.3659, 0.6635, 0.8496], ["O", 0.8456, 0.739, 0.6093], ["O", 0.5881, 0.7745, 0.6391], ["O", 0.5294, 0.6514, 0.3784], ["Zr", 0.8046, 0.1005, 0.627], ["O", 0.4578, 0.8608, 0.2183], ["O", 0.9249, 0.5229, 0.4927], ["O", 0.9448, 0.815, 0.0664], ["O", 0.1248, 0.7086, 0.5789], ["Sc", 0.1172, 0.3259, 0.7486], ["O", 0.6452, 0.8707, 0.4184], ["O", 0.5324, 0.4491, 0.7753], ["O", 0.9005, 0.9477, 0.7216], ["Zr", 0.1263, 0.094, 0.0722], ["Sc", 0.8367, 0.9643, 0.0593], ["O", 0.226, 0.4108, 0.1892], ["O", 0.399, 0.5949, 0.1219], ["Zr", 0.0489, 0.3933, 0.0967], ["O", 0.2627, 0.1947, 0.0129], ["Sc", 0.0518, 0.0312, 0.7947], ["O", 0.0448, 0.3228, 0.9196], ["O", 0.8143, 0.43, 0.8066], ["Sc", 0.669, 0.3724, 0.6595], ["O", 0.9973, 0.429, 0.2786], ["O", 0.2407, 0.7559, 0.3175], ["Zr", 0.5329, 0.9501, 0.5614], ["O", 0.3418, 0.2776, 0.3493], ["O", 0.0351, 0.2619, 0.4504], ["O", 0.2612, 0.4416, 0.7931], ["O", 0.6562, 0.093, 0.4954], ["O", 0.8864, 0.6679, 0.84], ["O", 0.729, 0.9121, 0.9217], ["Sc", 0.3599, 0.2686, 0.1623], ["O", 0.9262, 0.9907, 0.2299], ["O", 0.5285, 0.3282, 0.5457], ["O", 0.1946, 0.98, 0.9232], ["O", 0.0357, 0.6467, 0.2348], ["O", 0.4229, 0.2409, 0.7802], ["Sc", 0.6358, 0.0543, 0.8701], ["Sc", 0.0552, 0.6361, 0.4258], ["Sc", 0.326, 0.5126, 0.9526], ["Zr", 0.7247, 0.2584, 0.1746], ["O", 0.6514, 0.6724, 0.8541], ["O", 0.8882, 0.298, 0.0844], ["Sc", 0.7517, 0.009, 0.347], ["Zr", 0.3477, 0.0949, 0.8705], ["O", 0.1553, 0.539, 0.0182], ["Sc", 0.6942, 0.6969, 0.4991], ["O", 0.3946, 0.0102, 0.7009], ["Sc", 0.5206, 0.6331, 0.739], ["O", 0.4351, 0.9369, 0.9583], ["O", 0.1852, 0.7569, 0.0808], ["O", 0.141, 0.7407, 0.8375], ["Sc", 0.3886, 0.378, 0.6565], ["Zr", 0.8644, 0.252, 0.9044], ["O", 0.7764, 0.6927, 0.3315], ["Sc", 0.5523, 0.481, 0.1452], ["O", 0.4162, 0.075, 0.4682], ["O", 0.9702, 0.0791, 0.9673], ["O", 0.6918, 0.9097, 0.1735], ["O", 0.7414, 0.1345, 0.0187], ["O", 0.9164, 0.5386, 0.0505], ["O", 0.2185, 0.5353, 0.3928], ["O", 0.9453, 0.1862, 0.7422], ["Zr", 0.5204, 0.0044, 0.1261], ["O", 0.677, 0.621, 0.1241], ["O", 0.6967, 0.217, 0.7933], ["O", 0.1023, 0.2165, 0.2083], ["Sc", 0.3609, 0.6827, 0.4523], ["Zr", 0.6149, 0.7535, 0.2466], ["Sc", 0.5164, 0.2144, 0.401], ["O", 0.0023, 0.8136, 0.3987], ["O", 0.7521, 0.4222, 0.2776], ["O", 0.1931, 0.1559, 0.7618], ["Zr", 0.2319, 0.6094, 0.1977], ["O", 0.5393, 0.3219, 0.2307], ["O", 0.8369, 0.1981, 0.3159], ["Zr", 0.2583, 0.0929, 0.5858]]}, "run_times": ["r²SCAN and HSE06 on the channel in our DFT code, 2 runs (3 to 12 atoms): 8 to 30 s each on 16 vCPUs (AMD EPYC, Intel Xeon).", "melt, quench and vibrations of the glass with PET-MAD, 6 runs (108 atoms): 1,836 to 2,384 s each on 4 vCPUs (AMD EPYC).", "r²SCAN relaxation of the glass in our DFT code, 6 runs (108 atoms): 117 to 609 s each on 16 vCPUs (AMD EPYC, Intel Xeon).", "levels of the glass in our DFT code, once with HSE06 and twice with dielectric-dependent PBE0, 6 runs (108 atoms): 247 to 283 s each on 16 vCPUs (AMD EPYC).", "melt and quench of the film with PET-MAD, 16 runs (128 atoms): 1,323 to 2,330 s each on 4 vCPUs (AMD EPYC).", "relaxation of the sheet on the film with PET-MAD and D3, 16 runs (164 atoms): 304 to 668 s each on 4 vCPUs (AMD EPYC).", "r²SCAN+rVV10 relaxation of the stack in our DFT code, 16 runs (164 atoms): 57 to 151 s each on 16 vCPUs (AMD EPYC, Intel Xeon)."]}